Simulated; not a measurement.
{"formula": "Th3Si2", "space_group": "P4/mbm", "property": "relaxed structure and ground state", "method": {"name": "vdW-DF2", "program": "VASP 6.6.1", "in_general": "The crystal is relaxed with density functional theory in VASP, a plane-wave PAW code, using vdW-DF2, a nonlocal van der Waals functional, with spin. DFT starts from a learned potential's guess (PET-MAD or PET-OMat) where that lies near the starting structure, and from the starting structure too where the guess goes far. A few collinear magnetic orders are tried wherever a moment survives, and the relaxation keeps the starting symmetry unless such an order lowers it. All this is at 0 K, for perfectly ordered crystals, without zero-point energy, spin–orbit coupling or a Hubbard U. VASP gives the energies, forces and stresses, and our own optimiser moves the atoms and the cell, with the stress corrected for the finite cutoff."}, "notes": ["Thorium has no stable isotope, so this crystal is radioactive."], "structure": {"cell": {"a": 8.066, "c": 4.265}, "sites": [["Th", "2a", 0, 0, 0], ["Th", "4h", 0.1801, 0.6801, 0.5], ["Si", "4g", 0.3858, 0.8858, 0]], "relaxed_in": "vdW-DF2", "starting_structure": "a calculated one from the Materials Project", "before_relaxation": {"space_group": "P4/mbm", "cell": {"a": 7.867, "c": 4.156}, "sites": [["Th", "2a", 0, 0, 0], ["Th", "4h", 0.1811, 0.6811, 0.5], ["Si", "4g", 0.3875, 0.8875, 0]]}}, "values": {"volume_Å3_per_atom": 27.75, "density_g_per_cm3": 9.0, "formation_energy_eV_per_atom": -0.5, "band_gap_eV": 0.0, "magnetic_order": "none"}, "notes_on_the_results": {"notes": ["Relaxed Th₃Si₂: space group P4/mbm, 10 atoms in the primitive cell, 27.75 Å³ per atom, 9.00 g/cm³", "Neighbours: Th1 has 4 Si at 3.25 Å and 8 Th at 3.65 Å. Th2 has 6 Si (2 at 3.17 and 4 at 3.23 Å) and 4 Th at 3.65 Å. Si has 1 Si at 2.61 Å and 8 Th (2 at 3.17, 4 at 3.23 and 2 at 3.25 Å).", "Formation energy: −0.500 eV per atom, from fcc Th (space group Fm-3m) and Si (space group Fd-3m).", "Magnetism: no moments. No lower state came from starting with parallel spins.", "Band gap (vdW-DF2): none, so it is a metal. The density of states at the Fermi level, averaged over about 0.1 eV, is 1.01 per eV per atom."]}, "run_times": {"this_calculation": ["The learned potential PET-MAD, first guess at the structure, which DFT may not use (10 atoms): 13 s on 4 vCPUs (AMD EPYC).", "VASP, vdW-DF2 single point, 4 runs (10 atoms): from 55 s (80 k-points, light settings) to 2.8 min (80 k-points, spin-polarised, light settings) on 16 vCPUs, summing to 7.5 min.", "The learned potential PET-OMat, finite-difference Hessian to precondition DFT's relaxation (10 atoms): 8 s on 4 vCPUs (Intel Xeon).", "VASP, vdW-DF2 relaxation (10 atoms, 72 k-points, 4 steps): 2.8 min on 16 vCPUs (Intel Xeon).", "VASP, vdW-DF2 single point with band energies (10 atoms, 160 k-points, bands at 72 k-points): 3.2 min on 16 vCPUs (Intel Xeon).", "Together these used 3.6 vCPU-hours."]}}